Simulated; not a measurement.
{"formula": "LaAg3", "space_group": "Pmmn", "property": "electric field gradients and quadrupole couplings", "method": {"name": "r²SCAN", "program": "dft", "known_error": "In our tests on 74 crystals, 83 quadrupole couplings of various elements lay typically 10% from the measured ones, and within 25% four times in five, though small ones can be far off."}, "notes": ["The gradients are for atoms at rest. Vzz is the tensor's principal value of largest size. A coupling is the size of eQVzz/h, for the isotope's tabulated quadrupole moment Q (Stone, IAEA, INDC(NDS)-0833, 2021). A site's number counts its element's sites in the structure's order."], "caution": "Some of these results are doubtful; see the notes after them.", "values": {"sites": {"La": {"Vzz_1e21_V_per_m2": -2.67, "asymmetry": 0.2, "Vzz_axis": "along a", "isotope": "139La", "quadrupole_coupling_size_MHz": 13.3, "highest_NQR_line_MHz": 2.83}, "Ag1": {"Vzz_1e21_V_per_m2": -4.94, "asymmetry": 0.7}, "Ag2": {"Vzz_1e21_V_per_m2": 7.23, "asymmetry": 0.58}}}, "structure": {"origin_choice": 2, "cell": {"a": 4.902, "b": 6.541, "c": 5.698}, "sites": [["La", "2a", 0.25, 0.25, 0.1443], ["Ag", "2b", 0.25, 0.75, 0.2488], ["Ag", "4e", 0.25, 0.0223, 0.6464]], "relaxed_in": "r²SCAN", "starting_structure": "a calculated one from the Alexandria database"}, "ground_state": {"method": "r²SCAN", "program": "dft", "energy_above_hull_meV_per_atom": 58, "magnetic_order": "none"}, "notes_on_the_results": {"notes": ["At Ag1 and Ag2, a coarser mesh of k-points may change the gradient by up to a quarter, or by 0.04 × 10²¹ V/m² where it is small.", "The remaining notes are on the crystal's structure and ground state.", "Another structure of this formula, one from OQMD in space group Cmcm, lies 52 meV per atom below the crystal."]}, "run_times": {"this_property": ["r²SCAN single point with electric field gradients, 2 runs (8 atoms): 22 s (1,008 k-points) and 26 s (2,160 k-points) on 16 vCPUs (Intel Xeon)."]}}